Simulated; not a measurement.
{"formula": "ScZrS", "space_group": "P4/nmm", "property": "band gap", "method": {"name": "HSE06, without phonons or spin–orbit coupling", "program": "dft", "known_error": "In our tests HSE06 left no gap in two magnets that are measured to have one of about 1 eV or more."}, "notes": ["The calculation keeps the crystal's symmetry, so it could miss a gap that needs orbitals or charges to order, or atoms to pair."], "caution": "The crystal's structure or ground state is in some doubt; see the notes after the results.", "structure": {"origin_choice": 2, "cell": {"a": 3.725, "c": 8.674}, "sites": [["Sc", "2c", 0.25, 0.25, 0.1756], ["Zr", "2c", 0.25, 0.25, 0.5702], ["S", "2c", 0.25, 0.25, 0.8701]], "relaxed_in": "r²SCAN", "starting_structure": "a calculated one from the Alexandria database"}, "values": {"band_gap_eV": 0.0, "sizes_of_the_largest_moments_within_atomic_spheres_μB": {"Zr": 0.27}}, "ground_state": {"method": "r²SCAN", "program": "dft", "energy_above_hull_meV_per_atom": 83, "band_gap_eV": 0.0, "magnetic_order": "ferromagnetic"}, "notes_on_the_results": {"notes": ["Neither spin has a gap at the Fermi level in HSE06.", "The remaining notes are on the crystal's structure and ground state.", "DFT often gives a metal weak moments that the real one lacks, so this one's may not be real."]}, "run_times": {"this_property": ["HSE06 single point with band energies (6 atoms, 147 k-points, bands at 14 k-points, spin-polarised): 34 s on 16 vCPUs (AMD EPYC)."]}}